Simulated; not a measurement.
{"molecule": "C3H8", "what": "The cross section and rate for the ionisation of propane by electrons, with its polarisability, in the gas", "formula": "C3H8", "smiles": "CCC", "about": "Each species is calculated as one molecule in vacuum, in its lowest form found. Molecules are chosen to fill series, and some have never been made.", "series": ["The ions of fluoropropanes, in the gas", "The ions of alkanes, in the gas"], "method": {"structure": "The lowest form found of the neutral, a singlet, from starts that the learned potential OrbMol-v2 proposed. It was relaxed in ωB97X-D3(BJ), in PySCF.", "cross_section": "The binary-encounter-Bethe (BEB) model of Kim and Rudd (Phys. Rev. A 50, 3954), a formula with no fitted constant, on the binding and kinetic energies of Hartree–Fock orbitals from PySCF 2.15.1. Those are in def2-TZVP. The level with the largest share (100%) of the orbital that ωB97X-D3(BJ)'s ion lacks is moved to ωB97M-V's vertical ionisation energy, as is any that lies above that, and the others keep Hartree–Fock's energies, which are often too deep. The rates depend strongly on those levels, so they're rougher than the peak. It's the total over all the ions that a collision gives, but leaves out excitation followed by autoionisation. Orbitals of like energies are listed together.", "on_G₀W₀'s_levels": "The same sum, on ωB97X-D3(BJ)'s orbitals in that basis, with their binding energies from PySCF's G₀W₀ (density-fitted, by analytic continuation), and with no level moved. Each estimates a band of the photoelectron spectrum, without spin–orbit coupling, though beyond about 20 eV a real band often breaks up into satellites. Levels that DFT puts deeper than 40 eV only keep DFT's energies, and are marked so. A level's make-up is Löwdin's, in the free atoms' orbitals.", "dipole_and_polarisability": "ωB97M-V without its VV10 term, in PySCF, with all electrons in x2c-TZVPPall and diffuse functions. The polarisability is the electronic part alone, from the dipole in small static fields."}, "checks_against_measurements": ["On 13 measured peak cross sections of main-group molecules (etchants, CO2 and halides of Si, Ga, Ge and Sn), BEB on Hartree–Fock's levels is off by a mean of 1.54 Å² (20.6%), and it misses the limits that were set beforehand (20% in values, 50% in their differences, and 85% of those with the right sign). Its mean signed error is -9.8%, and its largest is 3.71 Å². Its differences between related molecules are 38% off, and 10 of the 11 that are clearly not zero have the right sign. On those 13, BEB on G₀W₀'s levels is off by 22.7%, and misses the limits too. On 7 more (alcohols, oxides of nitrogen and C2H2), which are too few to judge, the two are off by 12.5% and 20.6%, or 16.1% and 19.5% with a rough value for SiMe4.", "The rates, and the cross sections away from the peak, aren't checked.", "On 240 measured photoelectron bands up to 20 eV, of 50 small closed-shell molecules with no metal (matched in order), G₀W₀ is off by a mean of 0.24 eV (1.6%) and at most 1.0 eV, which passes the limit of 3% that was set beforehand. On 58 measured first bands of closed shells, many with heavy atoms, G₀W₀ is off by a mean of 0.15 eV (1.3%) and at most 0.5 eV, which passes the limit of 3% that was set beforehand. Radicals' aren't checked.", "On 16 measured polarisabilities (of hydrides, halides, three metallocenes and OsO4), ωB97M-V is off by a mean of 0.31 Å³ (3.6%), which passes the limit of 6% that was set beforehand, as do its trends. Its mean signed error is -2.2%, and its largest is 0.93 Å³. Its differences between related molecules are 11% off, and 23 of the 23 that are clearly not zero have the right sign."], "doubts": ["Some of these results are doubtful; see the notes after them."], "vertical_ionisation_energy_eV": {"ωB97M-V": 11.73, "PBE0-D3(BJ)": 11.5, "r²SCAN-D4": 11.28, "B2GP-PLYP-D3(BJ)": 11.86, "CCSD(T)": 12.12}, "Hartree–Fock_orbitals_[binding_eV,kinetic_eV,electrons]": [[12.7, 28.3, 2, "moved to the ionisation energy"], [12.9, 32.5, 4], [14.4, 27.0, 2], [14.9, 28.1, 2], [16.3, 25.7, 2], [17.0, 23.3, 2], [21.7, 33.2, 2], [25.1, 35.0, 2], [28.6, 34.6, 2], [305.1, 435.9, 6]], "BEB_cross_section_Å²": {"12 eV": 0.025, "15 eV": 0.649, "20 eV": 2.56, "30 eV": 5.48, "50 eV": 7.97, "70 eV": 8.51, "100 eV": 8.3, "200 eV": 6.56, "500 eV": 3.83, "1000 eV": 2.31}, "its_peak": {"eV": 75, "Å²": 8.53}, "BEB_rate_coefficient_for_Maxwellian_electrons_m³_per_s": {"kT = 2 eV": {"value": 9.1e-17, "with_the_methods'_highest_and_lowest_ionisation_energies": [8.2e-17, 1e-16]}, "kT = 3 eV": {"value": 1e-15, "with_the_methods'_highest_and_lowest_ionisation_energies": [9.8e-16, 1.1e-15]}, "kT = 5 eV": {"value": 8.6e-15, "with_the_methods'_highest_and_lowest_ionisation_energies": [8.3e-15, 9.1e-15]}, "kT = 10 eV": {"value": 5.3e-14, "with_the_methods'_highest_and_lowest_ionisation_energies": [5.2e-14, 5.4e-14]}}, "on_G₀W₀'s_levels": {"G₀W₀_levels_[binding_eV,kinetic_eV,electrons,make-up]": [[12.2, 28.9, 2, "51% H 1s, 48% C 2p"], [12.3, 33.1, 4, "68% C 2p, 29% H 1s"], [13.8, 27.6, 2, "59% C 2p, 38% H 1s"], [14.2, 28.9, 2, "69% C 2p, 27% H 1s"], [15.4, 26.3, 2, "68% C 2p, 27% H 1s"], [16.0, 23.7, 2, "66% C 2p, 28% H 1s"], [19.8, 34.0, 2, "37% H 1s, 33% C 2s"], [22.4, 36.0, 2, "49% C 2s, 34% H 1s"], [25.1, 35.3, 2, "63% C 2s, 28% H 1s"], [279.1, 435.5, 6, "99% C 1s", "DFT's"]], "BEB_cross_section_Å²": {"15 eV": 0.787, "20 eV": 2.91, "30 eV": 6.1, "50 eV": 8.67, "70 eV": 9.19, "100 eV": 8.91, "200 eV": 7.0, "500 eV": 4.06, "1000 eV": 2.45}, "its_peak": {"eV": 73, "Å²": 9.19}, "BEB_rate_coefficient_for_Maxwellian_electrons_m³_per_s": {"kT = 2 eV": 1e-16, "kT = 3 eV": 1.2e-15, "kT = 5 eV": 9.8e-15, "kT = 10 eV": 5.9e-14}, "agreement": "Its first level, at 12.24 eV, is 4% above ωB97M-V's vertical ionisation energy. Its peak is 8% above that on Hartree–Fock's levels, and its rate at kT = 3 eV is 15% above theirs."}, "in_ωB97M-V": {"dipole_moment_D": 0.09, "mean_polarisability_Å³": 6.1}, "atoms_in_ωB97X-D3(BJ)_Å": "C 0.000 0.000 0.000; C -1.320 -0.767 -0.038; C -2.523 0.135 0.223; H 0.013 0.792 -0.756; H 0.149 0.472 0.976; H 0.853 -0.657 -0.188; H -1.297 -1.570 0.706; H -1.432 -1.254 -1.013; H -3.461 -0.426 0.193; H -2.448 0.612 1.205; H -2.584 0.931 -0.526", "notes_on_the_results": {"doubts": ["ωB97M-V is 0.39 eV from CCSD(T) for the vertical ionisation energy, so the main value is unsure."]}, "run_times": ["ωB97X-D3(BJ) relaxations of a neutral species, with its vibrations, and its single points in four functionals and with spin–orbit coupling, and its ions at that structure, its Hartree–Fock orbitals and its dipole in small fields, in PySCF (11 atoms): 352 s on 4 vCPUs (AMD EPYC).", "ωB97X-D3(BJ) single points of a neutral and its cation, with the neutral's Hartree–Fock orbitals and G0W0 levels, in PySCF (11 atoms): 23 s on 4 vCPUs (AMD EPYC)."]}